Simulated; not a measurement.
{"title": "On HfF₄(100), one Hf atom takes 3 acac in exchange for the surface's halide", "sort": "ligand exchange", "process": "A model of a step in thermal atomic layer etching. Materials and reagents are varied systematically, so this pair needn't be a known or workable etch.", "surface": "HfF₄(100). The reacting atom is one of the top Hf atoms, chosen for its low coordination. It starts with 6 F as neighbours, of which 1 F is terminal.", "notation": "Each energy is that of its equation's right side less the left, so it's negative where energy is released. What isn't in square brackets is a gas. acac is acetylacetonate.", "series": [{"series": "On fluorides and fluorinated surfaces, a metal atom takes 3 acac in exchange for the surface's halide", "what_changes": "the surface", "here": "HfF₄(100)"}, {"series": "On surfaces of HfF₄, a metal atom takes 3 acac in exchange for the surface's halide", "what_changes": "the face or the site", "here": "HfF₄(100)"}, {"series": "On HfF₄(100), one Hf atom takes 3 of an anionic ligand in exchange for the surface's halide", "what_changes": "the ligand", "here": "acac"}, {"series": "On HfF₄(100), one Hf atom takes one acac after another", "what_changes": "their number", "here": 3}], "method": {"slab": "The slab was cut from the crystal, at r²SCAN+rVV10's lattice, as a stoichiometric and nonpolar one whose ending the learned potential PET-MAD chose. Both its sides were relaxed in r²SCAN+rVV10 before its lowest atoms were held. For this record DFT relaxed all but the 54 held atoms of the slab's 160 (Hf₃₂F₁₂₈), in a periodic cell of 12.51 by 12.51 Å at 104° (1.52 nm²) that is 32.5 Å high.", "dft": "Plane-wave PAW DFT in our DFT code, with a cutoff of 570 eV (around which the plane waves fade out), the Γ point alone, Gaussian smearing of 0.02 eV and a dipole correction. Each gas is one molecule in a box, at the same cutoff. Structures were converged on r²SCAN+rVV10's own forces, to 0.03 eV/Å unless a doubt says otherwise, by our optimiser, in which a learned potential only chooses the next point. Each energy is then a single point with a search for lower electronic states, magnetic ones included. The values in HSE06-D3(BJ), rev-vdW-DF2, RPBE and ωB97M-V are such single points on r²SCAN+rVV10's structures, and not those methods' own minima or saddles. RPBE has no dispersion term, so can put a state that dispersion binds, as it does a large adsorbed molecule, far too high.", "search": "Each changed surface was searched with the potential PET-MAD-S 1.6, learned from r²SCAN without spin, with D3(BJ) added, in 432 to 480 relaxations from random starts, short hot dynamics, ligands placed anew and hops of anions. Only forms in which every ligand is whole and bonded to the reacting atom, and no other metal atom has moved by over 1.6 Å, were counted. Those counts include a deeper search, from new starts and with more moves of anions, for the surface with 2 acac on its Hf atom and 2 F fewer, the surface with 3 acac on its Hf atom and 3 F fewer and the surface without its Hf atom and 4 F. For the surface with 2 acac on its Hf atom and 2 F fewer, DFT also relaxed a form that was found from another start, or on the matching slab of Zr. For the surface with 3 acac on its Hf atom and 3 F fewer, DFT also relaxed a form that was found from another start, or on the matching slab of Zr. The vacancy was also searched without the limit on moves, which gained 0.1 eV at most. Molecules' shapes and spins were searched with the learned potential OrbMol-v2. DFT relaxed the lowest one or few of each, and its own lowest is given. A lower form may exist.", "crystal": "The bulk crystal is HfF₄ in the space group C2/c, relaxed in r²SCAN+rVV10, with a 3×3×4 mesh of k-points."}, "known_errors": ["This sort missed our check against the temperatures at which chlorosilanes and TiCl₄ begin to etch fluoride powders, which tests only an order. Over 17 cases, the energy of an atom's whole removal from one flat face in r²SCAN+rVV10 put 28 of 38 like pairs (74%) in the measured order, where the mark was 75% and chance gives 50%. Those cases rest on seven slabs, and no other ligand or sort of surface was tested.", "A search with twice the effort and another seed led DFT to a form of one of the changed surfaces over 0.1 eV lower in 11 of 46 repeated cases (by up to 1.33 eV). Those repeats were made without any deeper search. On halides, slabs with 1.5 to 2.1 times the atoms changed 12 cases' energies by 0.076 eV on average (2.1% of their mean size), and by at most 0.22. VASP, on the same structures and where it found the same total moments, changed 26 cases' energies by 0.035 eV on average (1.3% of their mean size), and by at most 0.18. A finer k-mesh changed 24 cases' energies by 0.007 eV on average (0.2% of their mean size), and by at most 0.08.", "With two or more ligands on the atom, one search alone can miss a far lower form. ", "Molecules and crystals passed our check of the changes between like cases, against measured or tabulated enthalpies, which include the vibrations that these energies lack. r²SCAN+rVV10's mean errors, with their shares of the enthalpies' mean size, were 0.17 eV (5%) for 19 sublimations of halides, 0.10 eV (9%) for 13 gaseous dimers and adducts, 0.31 eV (33%) for 9 gas reactions that each exchange two to four F for Cl (half of it from InF₃ alone) and 0.33 eV (35%) for 4 reactions that form gaseous acetylacetonates. In the first two groups its values mostly lie above the enthalpies. On r²SCAN+rVV10's structures the four shares were 4, 8, 50 and 52% in HSE06-D3(BJ); 11, 10, 39 and 46% in rev-vdW-DF2; 43, 42, 41 and 53% in RPBE; 4, 5, 35 and 24% in ωB97M-V.", "Energies are electronic ones, extrapolated to no smearing, with no zero-point, thermal or entropy terms and no spin–orbit coupling. They hold for this slab and coverage, and the slab's size wasn't varied for this case.", "These are differences between minima. No barrier was calculated, nor any decomposition of the ligands, and each gas is the one written molecule, though some would condense or form larger ones."], "doubts": ["Some of these results are doubtful; see the notes after them."], "values": [{"quantity": "energy to take up the last ligand from its acid", "definition": "[the surface with 2 acac on its Hf atom and 2 F fewer] + Hacac → [the surface with 3 acac on its Hf atom and 3 F fewer] + HF", "eV": {"r²SCAN+rVV10": 0.26, "HSE06-D3(BJ)": 0.32, "rev-vdW-DF2": 0.47, "RPBE": 1.81, "ωB97M-V": 0.09}, "agreement": "The 4 methods with dispersion agree on the sign, and span 0.38 eV, or 146% of r²SCAN+rVV10's value. RPBE, without dispersion, has the same sign as r²SCAN+rVV10."}, {"quantity": "energy for the atom to leave with its ligands", "definition": "[the surface with 3 acac on its Hf atom and 3 F fewer] → [the surface without its Hf atom and 4 F] + HfF(acac)₃", "eV": {"r²SCAN+rVV10": 4.83, "HSE06-D3(BJ)": 4.36, "rev-vdW-DF2": 3.44, "RPBE": -1.09, "ωB97M-V": 5.02}, "agreement": "The 4 methods with dispersion agree on the sign, and span 1.58 eV, or 33% of r²SCAN+rVV10's value. RPBE, without dispersion, has the opposite sign to r²SCAN+rVV10."}, {"quantity": "energy for the atom to leave as its plain halide", "definition": "[the starting surface] → [the surface without its Hf atom and 4 F] + HfF₄", "eV": {"r²SCAN+rVV10": 3.65, "HSE06-D3(BJ)": 3.23, "rev-vdW-DF2": 2.69, "RPBE": 0.81, "ωB97M-V": 3.69}, "agreement": "The 4 methods with dispersion agree on the sign, and span 1.00 eV, or 27% of r²SCAN+rVV10's value. RPBE, without dispersion, has the same sign as r²SCAN+rVV10."}, {"quantity": "energy of the whole removal from this site", "definition": "[the starting surface] + 3 Hacac → [the surface without its Hf atom and 4 F] + HfF(acac)₃ + 3 HF", "eV": {"r²SCAN+rVV10": 3.33, "HSE06-D3(BJ)": 2.99, "rev-vdW-DF2": 2.7, "RPBE": 1.78, "ωB97M-V": 3.12}, "agreement": "The 4 methods with dispersion agree on the sign, and span 0.63 eV, or 19% of r²SCAN+rVV10's value. RPBE, without dispersion, has the same sign as r²SCAN+rVV10."}, {"quantity": "energy of the whole removal from the bulk crystal", "definition": "[one Hf atom's share of the bulk crystal] + 3 Hacac → HfF(acac)₃ + 3 HF", "eV": {"r²SCAN+rVV10": 2.41, "HSE06-D3(BJ)": 2.14, "rev-vdW-DF2": 1.99, "RPBE": 1.46, "ωB97M-V": 2.21}, "agreement": "The 4 methods with dispersion agree on the sign, and span 0.42 eV, or 17% of r²SCAN+rVV10's value. RPBE, without dispersion, has the same sign as r²SCAN+rVV10."}, {"quantity": "energy to take up the last ligand from another reagent", "definition": "[the surface with 2 acac on its Hf atom and 2 F fewer] + Sn(acac)₂ → [the surface with 3 acac on its Hf atom and 3 F fewer] + SnF(acac)", "eV": {"r²SCAN+rVV10": 0.03, "HSE06-D3(BJ)": 0.09, "rev-vdW-DF2": 0.21, "RPBE": 1.24, "ωB97M-V": -0.06}, "agreement": "The 4 methods with dispersion disagree on the sign, and span 0.27 eV."}, {"quantity": "energy of the whole removal from this site by that reagent", "definition": "[the starting surface] + 3 Sn(acac)₂ → [the surface without its Hf atom and 4 F] + HfF(acac)₃ + 3 SnF(acac)", "eV": {"r²SCAN+rVV10": 2.65, "HSE06-D3(BJ)": 2.3, "rev-vdW-DF2": 1.92, "RPBE": 0.08, "ωB97M-V": 2.68}, "agreement": "The 4 methods with dispersion agree on the sign, and span 0.76 eV, or 29% of r²SCAN+rVV10's value. RPBE, without dispersion, has the same sign as r²SCAN+rVV10."}], "notes": ["In the search for the surface with 3 acac on its Hf atom and 3 F fewer, the learned potential met a form 0.27 eV below the given one, in which a ligand was no longer bonded to the reacting atom, and which DFT didn't calculate. That form was passed over, so the state may be metastable."], "states": {"about": "All of these are r²SCAN+rVV10's, unless a key names another method. An atom's number is its place in the cell, and a bonded neighbour is any atom within about 1.3 times the sum of the covalent radii. A slab's gap and edges are those of the whole thin slab at its k-points, surface states and underside included, so they aren't the material's own. Where a molecule has no bound empty level, its LUMO is a state of its box. The dipole is the whole cell's, and is positive where its positive end is on top. Numbers differ from state to state. Positions are those of the reacting atom, its ligands and their bonded neighbours, or of the atoms around a vacancy, with the vacuum along +z.", "each": [{"state": "the starting surface", "formula": "Hf₃₂F₁₂₈", "bonded_neighbours_Å": {"Hf30": "F148 1.87, F128 2.01, F134 2.02, F117 2.02, F139 2.04, F109 2.11"}, "bonds_that_tie_it_to_the_surface_Å": {"Hf30": [2.01, 2.02, 2.02, 2.04, 2.11]}, "bader_charges_e": {"Hf30": 2.91}, "gap_eV": {"r²SCAN+rVV10": 6.05, "HSE06-D3(BJ)": 7.61}, "band_edges_from_the_vacuum_eV": {"r²SCAN+rVV10": {"highest_filled": -10.83, "lowest_empty": -4.78}, "HSE06-D3(BJ)": {"highest_filled": -11.99, "lowest_empty": -4.38}}, "dipole_e_Å": 0.0, "positions_Å": "Hf30 4.20 6.51 17.83; F109 5.38 6.00 16.17; F117 4.10 4.52 18.15; F128 5.95 7.34 18.35; F134 3.69 8.34 17.14; F139 2.76 6.08 16.46; F148 3.32 6.80 19.46"}, {"state": "the surface with 2 acac on its Hf atom and 2 F fewer", "formula": "Hf₃₂C₁₀H₁₄O₄F₁₂₆", "other_starts_relaxed_by_dft_lie_higher_by_eV": [0.35, 0.42, 0.44, 0.58], "bonded_neighbours_Å": {"Hf30": "O173 1.99, O159 2.04, F109 2.07, F117 2.08, F146 2.08, F128 2.09, F139 2.10"}, "bonds_that_tie_it_to_the_surface_Å": {"Hf30": [2.07, 2.08, 2.08, 2.09, 2.1]}, "ligands'_bonds_to_metal_atoms_Å": ["acac: O159–Hf30 2.04, O165–Hf21 2.04", "acac: O173–Hf30 1.99, O179–Hf24 2.10"], "rise_from_its_starting_place_Å": -0.02, "bader_charges_e": {"Hf30": 2.9, "O159": -1.27, "O165": -1.26, "O173": -1.27, "O179": -1.26, "sum over the ligands": -1.14}, "gap_eV": {"r²SCAN+rVV10": 3.38, "HSE06-D3(BJ)": 4.18}, "dipole_e_Å": 1.57}, {"state": "the surface with 3 acac on its Hf atom and 3 F fewer", "formula": "Hf₃₂C₁₅H₂₁O₆F₁₂₅", "other_starts_relaxed_by_dft_lie_higher_by_eV": [0.63, 0.63, 0.65], "bonded_neighbours_Å": {"Hf30": "O158 2.09, O172 2.09, O192 2.12, F145 2.09, F117 2.12, F128 2.13, F138 2.16, F109 2.16"}, "bonds_that_tie_it_to_the_surface_Å": {"Hf30": [2.09, 2.12, 2.13, 2.16, 2.16]}, "ligands'_bonds_to_metal_atoms_Å": ["acac: O158–Hf30 2.09, O164–Hf21 2.04", "acac: O172–Hf30 2.09, O178–Hf24 2.03", "acac: O186–Hf29 1.99, O192–Hf30 2.12"], "rise_from_its_starting_place_Å": 0.13, "bader_charges_e": {"Hf30": 2.94, "O158": -1.26, "O164": -1.27, "O172": -1.26, "O178": -1.27, "O186": -1.27, "O192": -1.26, "sum over the ligands": -1.81}, "gap_eV": {"r²SCAN+rVV10": 3.44, "HSE06-D3(BJ)": 4.28}, "band_edges_from_the_vacuum_eV": {"r²SCAN+rVV10": {"highest_filled": -5.99, "lowest_empty": -2.55}, "HSE06-D3(BJ)": {"highest_filled": -6.48, "lowest_empty": -2.2}}, "dipole_e_Å": 2.08, "positions_Å": "Hf21 7.62 8.65 17.90; Hf24 3.00 2.66 17.86; Hf29 2.61 10.16 16.96; Hf30 4.20 6.57 17.96; F109 5.42 6.02 16.27; F117 4.05 4.45 17.94; F128 5.69 8.07 17.67; F138 2.88 6.04 16.34; F145 3.34 8.28 17.11; O158 5.87 5.86 18.99; C159 6.33 5.18 19.96; C160 5.40 4.25 20.68; C161 7.65 5.31 20.39; C162 8.56 6.27 19.93; C163 9.85 6.45 20.65; O164 8.34 7.03 18.93; H165 4.40 4.68 20.73; H166 5.76 4.02 21.68; H167 5.33 3.31 20.13; H168 7.97 4.69 21.21; H169 9.94 5.79 21.51; H170 9.93 7.50 20.96; H171 10.67 6.27 19.96; O172 2.39 6.22 18.95; C173 1.60 6.36 19.95; C174 1.29 7.72 20.48; C175 1.02 5.27 20.60; C176 1.31 3.93 20.31; C177 0.61 2.82 21.01; O178 2.19 3.65 19.44; H179 2.00 7.95 21.27; H180 1.39 8.47 19.71; H181 0.29 7.75 20.90; H182 0.30 5.47 21.38; H183 1.25 1.94 21.05; H184 0.29 3.11 22.01; H185 -0.28 2.56 20.43; O186 2.86 10.16 18.94; C187 3.19 10.54 20.13; C188 2.58 11.81 20.61; C189 4.02 9.80 20.94; C190 4.49 8.49 20.69; C191 5.30 7.80 21.75; O192 4.18 7.84 19.66; H193 1.49 11.75 20.51; H194 2.89 12.63 19.96; H195 2.85 12.02 21.64; H196 4.29 10.23 21.90; H197 4.77 6.90 22.08; H198 5.49 8.45 22.60; H199 6.25 7.49 21.32"}, {"state": "Hacac", "formula": "C₅H₈O₂", "bonded_neighbours_Å": {"H1": "O8 1.03"}, "bader_charges_e": {"H1": 0.65, "O8": -1.2}}, {"state": "HF", "formula": "HF", "bonded_neighbours_Å": {"H1": "F2 0.92"}, "bader_charges_e": {"H1": 0.72, "F2": -0.72}}, {"state": "the surface without its Hf atom and 4 F", "formula": "Hf₃₁F₁₂₄", "other_starts_relaxed_by_dft_lie_higher_by_eV": [0.05, 0.13, 0.31], "bonded_neighbours_Å": {"F136": "Hf30 1.91", "F115": "Hf24 1.88", "Hf21": "F126 1.88, F138 1.89, F108 2.01, F109 2.11, F125 2.13, F112 2.14", "Hf24": "F115 1.88, F140 1.89, F141 2.03, F116 2.07, F121 2.11, F130 2.13", "Hf29": "F143 1.86, F129 2.03, F123 2.05, F128 2.06, F127 2.06, F137 2.08", "Hf22": "F52 2.02, F50 2.03, F112 2.04, F53 2.04, F45 2.08, F118 2.08, F111 2.09", "F126": "Hf21 1.88", "Hf25": "F139 1.88, F131 1.91, F122 2.13, F141 2.14, F117 2.15, F114 2.16, F108 2.20"}, "gap_eV": {"r²SCAN+rVV10": 5.8, "HSE06-D3(BJ)": 7.39}, "dipole_e_Å": -0.1, "positions_Å": "Hf21 -1.84 -3.47 17.81; Hf22 -2.16 -6.42 15.01; Hf24 2.93 2.53 17.92; Hf25 -0.41 0.39 17.89; Hf29 2.57 10.26 16.90; F115 2.97 4.06 19.01; F126 -1.27 -4.56 19.22; F136 2.88 6.15 16.21"}, {"state": "HfF(acac)₃", "formula": "HfC₁₅H₂₁O₆F", "bonded_neighbours_Å": {"Hf1": "F2 1.92, O37 2.12, O23 2.13, O9 2.13, O3 2.17, O31 2.17, O17 2.17"}, "bader_charges_e": {"Hf1": 2.8, "F2": -0.72, "O3": -1.25, "O9": -1.24, "O17": -1.25, "O23": -1.24, "O31": -1.25, "O37": -1.24}, "homo_lumo_gap_eV": {"r²SCAN+rVV10": 3.6, "HSE06-D3(BJ)": 4.42}, "positions_Å": "Hf1 10.85 9.88 10.93; F2 11.83 8.26 10.60; O3 9.52 10.48 12.54; C4 8.29 10.26 12.78; C5 7.68 11.11 13.86; C6 7.52 9.30 12.13; C7 8.06 8.43 11.17; C8 7.21 7.37 10.55; O9 9.27 8.47 10.79; H10 8.25 10.99 14.78; H11 6.63 10.87 14.04; H12 7.76 12.16 13.56; H13 6.48 9.18 12.41; H14 7.17 7.54 9.47; H15 6.20 7.35 10.95; H16 7.68 6.40 10.70; O17 11.45 11.95 11.21; C18 11.90 12.60 12.21; C19 11.91 14.09 12.06; C20 12.37 12.01 13.38; C21 12.45 10.63 13.55; C22 13.02 10.04 14.80; O23 12.06 9.78 12.67; H24 12.35 14.60 12.91; H25 10.88 14.44 11.93; H26 12.45 14.36 11.15; H27 12.74 12.65 14.17; H28 13.38 10.80 15.49; H29 13.83 9.36 14.54; H30 12.25 9.44 15.29; O31 9.31 10.92 9.80; C32 9.34 11.73 8.82; C33 8.06 12.45 8.54; C34 10.47 11.94 8.03; C35 11.66 11.24 8.21; C36 12.82 11.47 7.29; O37 11.84 10.38 9.12; H38 7.26 11.72 8.38; H39 8.13 13.10 7.67; H40 7.78 13.04 9.41; H41 10.39 12.64 7.21; H42 13.11 10.51 6.84; H43 13.67 11.81 7.87; H44 12.60 12.19 6.50"}, {"state": "HfF₄", "formula": "HfF₄", "bonded_neighbours_Å": {"Hf1": "F5 1.89, F2 1.89, F4 1.89, F3 1.89"}, "bader_charges_e": {"Hf1": 2.78, "F5": -0.69}}, {"state": "Sn(acac)₂", "formula": "SnC₁₀H₁₄O₄", "bonded_neighbours_Å": {"Sn1": "O8 2.15, O22 2.15, O2 2.26, O16 2.26"}, "bader_charges_e": {"Sn1": 1.45, "O22": -1.25}}, {"state": "SnF(acac)", "formula": "SnC₅H₇O₂F", "bonded_neighbours_Å": {"Sn1": "F2 1.96, O9 2.13, O3 2.13"}, "bader_charges_e": {"Sn1": 1.44, "F2": -0.76, "O9": -1.25}}]}, "notes_on_the_results": {"doubts": ["In the surface with 2 acac on its Hf atom and 2 F fewer the ligands come within 2.9 Å of their periodic images, so its energy is that of a crowded layer.", "In the surface with 3 acac on its Hf atom and 3 F fewer the ligands come within 2.7 Å of their periodic images, so its energy is that of a crowded layer."]}, "run_times": ["r²SCAN+rVV10 relaxation in our DFT code, with the learned potential PET-MAD choosing the steps, 18 runs (155 to 199 atoms): 59 to 218 s each on 16 vCPUs (AMD EPYC).", "r²SCAN+rVV10 single point in our DFT code, with a search for lower electronic states, 18 runs (155 to 199 atoms): 144 to 491 s each on 16 vCPUs (AMD EPYC, AMD EPYC 9755).", "search for low forms with the learned potential PET-MAD and D3(BJ), 7 runs (155 to 199 atoms): 1,876 to 7,563 s each on 16 vCPUs (AMD EPYC, Intel Xeon).", "search for low forms with the learned potential PET-MAD and D3(BJ), 3 runs (155 to 160 atoms): 2,916 to 3,122 s each on 32 vCPUs (AMD EPYC).", "rev-vdW-DF2 single point in our DFT code, with a search for lower electronic states, 5 runs (155 to 199 atoms): 68 to 167 s each on 16 vCPUs (AMD EPYC, Intel Xeon).", "RPBE single point in our DFT code, with a search for lower electronic states, 5 runs (155 to 199 atoms): 55 to 138 s each on 16 vCPUs (AMD EPYC, Intel Xeon).", "HSE06-D3(BJ) single point in our DFT code, with a search for lower electronic states, 2 runs (155 to 160 atoms): 26 to 29 s each on one H200.", "ωB97M-V single point in our DFT code, with a search for lower electronic states, 2 runs (155 to 160 atoms): 72 to 75 s each on one H200.", "HSE06-D3(BJ) single point in our DFT code, with a search for lower electronic states, 3 runs (155 to 199 atoms): 26 to 46 s each on one H100.", "ωB97M-V single point in our DFT code, with a search for lower electronic states, 3 runs (155 to 199 atoms): 77 to 96 s each on one H100.", "search for a molecule's low forms with the learned potential OrbMol-v2, 6 runs (2 to 44 atoms): 16 to 932 s each on 8 vCPUs (AMD EPYC, Intel Xeon).", "r²SCAN+rVV10 relaxation of a molecule in our DFT code, with the learned potential OrbMol-v2 choosing the steps, 6 runs (2 to 44 atoms): 12 to 823 s each on 16 vCPUs (AMD EPYC).", "r²SCAN+rVV10 single point of a molecule in our DFT code, with a search for lower electronic states, 4 runs (2 to 16 atoms): 32 to 57 s each on 8 vCPUs (AMD EPYC).", "rev-vdW-DF2 single point of a molecule in our DFT code, with a search for lower electronic states, 4 runs (2 to 16 atoms): 18 to 34 s each on 8 vCPUs (AMD EPYC).", "RPBE single point of a molecule in our DFT code, with a search for lower electronic states, 4 runs (2 to 16 atoms): 9 to 20 s each on 8 vCPUs (AMD EPYC).", "HSE06-D3(BJ) single point of a molecule in our DFT code, with a search for lower electronic states, 4 runs (5 to 29 atoms): 11 to 19 s each on one H200.", "ωB97M-V single point of a molecule in our DFT code, with a search for lower electronic states, 4 runs (15 to 44 atoms): 21 to 35 s each on one H200.", "HSE06-D3(BJ) single point of a molecule in our DFT code, with a search for lower electronic states (2 atoms): 19 s on 8 vCPUs (AMD EPYC).", "ωB97M-V single point of a molecule in our DFT code, with a search for lower electronic states (2 atoms): 66 s on 8 vCPUs (AMD EPYC).", "r²SCAN+rVV10 single point of a molecule in our DFT code, with a search for lower electronic states, 2 runs (29 to 44 atoms): 47 to 96 s each on 16 vCPUs (AMD EPYC).", "rev-vdW-DF2 single point of a molecule in our DFT code, with a search for lower electronic states, 2 runs (29 to 44 atoms): 32 to 54 s each on 16 vCPUs (AMD EPYC).", "RPBE single point of a molecule in our DFT code, with a search for lower electronic states, 2 runs (29 to 44 atoms): 17 to 41 s each on 16 vCPUs (AMD EPYC).", "HSE06-D3(BJ) single point of a molecule in our DFT code, with a search for lower electronic states (44 atoms): 18 s on one H100.", "ωB97M-V single point of a molecule in our DFT code, with a search for lower electronic states (5 atoms): 17 s on one H100.", "r²SCAN+rVV10 single point of the bulk crystal in our DFT code, with a search for lower electronic states (30 atoms): 32 s on 16 vCPUs (AMD EPYC).", "rev-vdW-DF2 single point of the bulk crystal in our DFT code, with a search for lower electronic states (30 atoms): 13 s on 16 vCPUs (AMD EPYC).", "RPBE single point of the bulk crystal in our DFT code, with a search for lower electronic states (30 atoms): 12 s on 16 vCPUs (AMD EPYC).", "HSE06-D3(BJ) single point of the bulk crystal in our DFT code, with a search for lower electronic states (30 atoms): 26 s on one H200.", "ωB97M-V single point of the bulk crystal in our DFT code, with a search for lower electronic states (30 atoms): 43 s on one H200."]}